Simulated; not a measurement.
{"formula": "CeMgSn", "space_group": "Pnma", "property": "a calculation that gave no result", "of": {"calculation": "magnetocrystalline anisotropy", "settings": {"functional": "r2SCAN", "self-consistent": false}}, "method": {"name": "magnetocrystalline anisotropy, for the crystal as relaxed in r²SCAN", "program": "dft"}, "notes": ["The remaining notes are on the crystal's structure and ground state.", "r²SCAN leaves the 4f electron of trivalent Ce at the Fermi level, which can make an insulator a metal. A partly filled 4f shell has several states in r²SCAN, and a calculation can end in one that is up to 0.1 eV per atom above the lowest.", "r²SCAN can give a metal moments that are too large, or that the real one lacks, and can choose the wrong order."], "caution": "The crystal's structure or ground state is in some doubt; see the notes after the results.", "structure": {"cell": {"a": 7.879, "b": 4.646, "c": 9.079}, "sites": [["Ce", "4c", 0.0189, 0.25, 0.1769], ["Mg", "4c", 0.1529, 0.25, 0.5647], ["Sn", "4c", 0.2766, 0.25, 0.8812]], "relaxed_in": "r²SCAN", "starting_structure": "a calculated one from the Materials Project"}, "ground_state": {"method": "r²SCAN", "program": "dft", "energy_above_hull_meV_per_atom": 7, "magnetic_order": "ferromagnetic", "kind_of_order_is_decided_in_this_method": false}, "notes_on_the_results": {"notes": ["The anisotropy is not settled, since the spins' response to spin–orbit coupling could not be solved.", "The remaining notes are on the crystal's structure and ground state.", "The crystal lies 7 meV per atom above another structure of this formula, one from the Materials Project in space group Pnma, which starts out like this one and relaxes to a lower minimum.", "The lower structure of this formula is probably the crystal itself, calculated on other k-points, so the energy above the hull may be only their error."]}, "run_times": {"this_calculation": ["r²SCAN single point with force-theorem magnetic anisotropy, stopped by an error (12 atoms, 108 k-points, spin-polarised): 3.9 min on 16 vCPUs (AMD EPYC)."]}}